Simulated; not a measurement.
{"formula": "Ba4SrPt", "space_group": "Cmcm", "property": "Bader charges", "method": {"name": "r²SCAN, with Bader's analysis of the density", "program": "our DFT code", "known_error": "In our tests on over 100 crystals, our DFT code's and VASP's mean charges of an element differed by 0.01 e in the median, and by about 0.3 e at most, in perchlorates, where our DFT code's match a calculation with all the electrons."}, "notes": ["Sites are numbered by element in the order of the structure's list, and are given only where an element's atoms differ by 0.05 e or more.", "A Bader charge is not an oxidation state: in a salt it's usually smaller, and in an alloy it also counts how the atoms share the space.", "Our own script averages the atoms' charges, and gives any maximum of the density on a bond between two like atoms of a non-metal or metalloid to those atoms.", "The values leave out spin–orbit coupling.", "The remaining notes are on the crystal's structure and ground state.", "r²SCAN can give a metal moments that are too large, or that the real one lacks, and can choose the wrong order."], "caution": "Some of these results are doubtful; see the notes after them.", "values": {"mean_charges_e": null}, "structure": {"cell": {"a": 6.557, "b": 22.405, "c": 8.961}, "sites": [["Ba", "4a", 0, 0, 0], ["Ba", "4c", 0, 0.3992, 0.25], ["Ba", "8f", 0, 0.1941, 0.5087], ["Sr", "4c", 0, 0.6121, 0.25], ["Pt", "4c", 0, 0.9023, 0.25]], "relaxed_in": "r²SCAN", "starting_structure": "a calculated one from the Alexandria database"}, "ground_state": {"method": "r²SCAN", "program": "our DFT code", "energy_above_hull_meV_per_atom": 35, "magnetic_order": "ferromagnetic", "kind_of_order_is_decided_in_this_method": false}, "notes_on_the_results": {"notes": ["A run for this analysis departs from the ground state's: a moment differs by 0.23 μB. So one of the two isn't converged, or they are in different states. For that reason its figures, which follow, don't count as the crystal's values.", "Bader charges, in e, as each element's mean: Ba +0.72, Sr −0.95 and Pt −1.92.", "Where an element's atoms differ, their charges by site are: Ba1 +0.91, Ba2 +0.83 and Ba3 +0.57.", "The atoms' regions have mean volumes, in Å³, of: Ba 47.6, Sr 92.1 and Pt 46.8.", "The remaining notes are on the crystal's structure and ground state.", "The magnetic order is undecided, since no order with opposed spins was tried."]}, "run_times": {"this_property": ["Our DFT code, r²SCAN single point with Bader charges (12 atoms, 160 k-points, spin-polarised): 2.9 min on 16 vCPUs (Intel Xeon)."]}}